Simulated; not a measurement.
{"formula": "ZrTi2Te", "space_group": "Cmcm", "property": "optical response and colour of a metal", "method": {"name": "r²SCAN", "program": "dft", "known_error": "In our tests on 21 metals, its reflectance near 633 nm missed the measured one by 4 percentage points in the median, but by 19 to 28 in copper, TiN and AuAl₂, and in an earlier test by 38 in VN."}, "notes": ["The spectrum is that of independent particles, without local fields or spin–orbit coupling. The free electrons' damping isn't calculated, but taken as 0.1 eV. The transitions between bands are smeared by 0.1 eV, and their lifetimes, which would smooth peaks and dips, are left out.", "A reflectance is a flat surface's at normal incidence, and the colour is that of its mirror reflection in daylight. They and ε are means over polarisations. The film is free-standing and has that mean ε, and the sunlight is AM1.5G. The sphere is far smaller than the wavelength, and a value for a range is a mean over photon energy.", "The lowest plasmon is taken as the first energy at which ε₁ rises through zero with an ε₂ under 2, or under 5 if that zero is sharp. The strongest peak of energy loss can lie far higher. Over 8 eV ε₁ often grazes zero, so the plasmon can be many eV wide, and another zero could have counted. Its energy hasn't been tested against measurement."], "caution": "The crystal's structure or ground state is in some doubt; see the notes after the results.", "structure": {"cell": {"a": 3.705, "b": 10.336, "c": 8.323}, "sites": [["Zr", "4c", 0, 0.0493, 0.25], ["Ti", "8f", 0, 0.3678, 0.0396], ["Te", "4c", 0, 0.7674, 0.25]], "relaxed_in": "r²SCAN", "starting_structure": "a calculated one from the Alexandria database"}, "values": {"unscreened_plasma_energy_of_free_electrons_eV": 2.05, "least_unscreened_plasma_energy_over_polarisations_eV": 1.89, "polarisation_of_plasmon_and_onset": "along a", "lowest_plasmon_eV": 17.95, "interband_onset_eV": null, "reflectance_percent": {"450 nm": 49, "550 nm": 50, "633 nm": 52, "650 nm": 52}, "permittivity_at_633_nm": {"ε1": 2.4, "ε2": 20}, "interband_ε2": {"0.5 eV": 74, "0.75 eV": 59, "1 eV": 36, "1.25 eV": 31, "1.5 eV": 25, "2 eV": 20, "3 eV": 17, "5 eV": 6.9}, "colour_CIELAB": {"L*": 77, "a*": 0, "b*": 1, "C*": 1}, "sunlight_absorbed_by_an_opaque_piece_percent": 44, "daylight_through_a_10_nm_film_percent": 24, "width_of_hyperbolic_range_eV": 0.0, "absorption_of_a_small_sphere_in_water_um2_per_um3": {"400 to 700 nm": 14, "700 to 1350 nm": 5.2}, "mean_interband_ε2_from_800_to_2500_nm": 43}, "ground_state": {"method": "r²SCAN", "program": "dft", "energy_above_hull_meV_per_atom": 55, "magnetic_order": "none"}, "notes_on_the_results": {"notes": ["The free electrons' plasma energy is 2.05 eV (2.1 along a, 1.9 along b and 2.1 along c). The plasmon is given for light polarised along a, where the crystal conducts best. That polarisation's ε₁ first rises through zero at 0.26 eV, but with an ε₂ of 130 that is too damped to count as a plasmon. The lowest zero that is sharp, or has little loss, is the plasmon at 17.95 eV.", "For light polarised along a, the ε₂ of the transitions between bands is already over 1 at 0.3 eV, the lowest energy that is looked at, so no onset is given. A clear window, in which it stays under 1 just above the plasmon, is looked for only where the plasmon lies under 5 eV.", "At 633 nm, depending on the polarisation, it reflects 52% along a, 53% along b and 50% along c, a contrast of 3 points.", "The absorption of a small sphere of it in water has no strong, clear peak between 0.5 and 5 eV, but rises to 63 μm² per μm³ by 5 eV. The sphere's plasmon needs ε₁ near −3.5 and a small ε₂.", "From 1.20 eV to 1.91 eV, ε₁ is negative for one polarisation and positive for another, and that is the widest of several such stretches. But to count as hyperbolic it has to be larger in size than ε₂ in both, and no such range is 0.05 eV wide. Within that stretch it comes nearest at 1.35 eV, where ε is 2.5 + 25i along a, −6.3 + 33i along b and 5.5 + 28i along c.", "The remaining notes are on the crystal's structure and ground state.", "Another structure of this formula, one from Alexandria in space group Cmcm too but with its atoms arranged differently, lies 51 meV per atom below the crystal."]}, "run_times": {"this_property": ["r²SCAN single point with independent-particle optics (8 atoms, 432 k-points, 216-point k-mesh for the optics, 130 bands, k·p interpolation between the k-points): 2.1 min on 4 vCPUs (Intel Xeon)."]}}